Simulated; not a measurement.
{"formula": "Cs2RbUF8", "space_group": "I-4m2", "property": "magnetic ground state among collinear orders", "method": {"name": "r²SCAN+U (U = 1 eV on uranium)", "program": "dft", "known_error": "On oxides and halides of Ce and uranium we have tested it on only two measured magnets, which are too few to give its error."}, "notes": ["The moments are spins alone, and a site's is that within a sphere whose radius is about 0.4 of its atom's shortest bond.", "The values with spin–orbit coupling rest on a further run, with no atom moved and the spins started along c. All the others leave it out. A small change in an actinide's spin doesn't show that the coupling matters little.", "The moments on uranium are the spins alone, without the orbital moment, which opposes the spin and is usually as large or larger. The real moments on uranium, and their order, may be quite different, or they may vanish.", "In our tests on UO₂, CeO₂ and CeF₃, the gap in r²SCAN+U was about 1 to 3 eV too narrow (against the measured gaps in Chen and Kaltsoyannis, J. Phys. Chem. C 126, 11426, 2022; Lukens et al., Chemical Science, 2023; and Itoh et al., Journal of Luminescence, 2009).", "With spin–orbit coupling a gap in r²SCAN+U is usually too narrow, so it needn't be nearer the real one than the gap without."], "caution": "Some of these results are doubtful; see the notes after them.", "structure": {"cell": {"a": 6.444, "c": 12.258}, "sites": [["Cs", "2a", 0, 0, 0], ["Cs", "2c", 0, 0.5, 0.25], ["Rb", "2b", 0, 0, 0.5], ["U", "2d", 0, 0.5, 0.75], ["F", "16j", 0.1947, 0.3001, 0.6459]], "relaxed_in": "r²SCAN+U (U = 1 eV on uranium)", "starting_structure": "a calculated one from the Alexandria database"}, "values": {"magnetic_order": "ferromagnetic", "kind_of_order_is_decided_in_this_method": false, "net_moment_μB_per_formula_unit": 1.0, "magnetisation_T": 0.046, "site_moments_μB": {"U": 0.87}, "with_spin_orbit": {"sizes_of_spin_moments_μB": {"U": 0.8}, "net_spin_moment_μB_per_formula_unit": 0.93}, "without_it_on_the_same_k_points": {"sizes_of_spin_moments_μB": {"U": 0.87}, "net_spin_moment_μB_per_formula_unit": 1.0}, "list_of_orders": [{"order": "spins opposed in none of the U–U pairs at 6.44 Å and all at 7.64 Å", "energy_meV_per_magnetic_atom": -0.1}, {"order": "parallel spins", "energy_meV_per_magnetic_atom": 0}, {"order": "spins opposed in half of the U–U pairs at 6.44 Å and half at 7.64 Å", "energy_meV_per_magnetic_atom": 0.0}, {"order": "spins opposed in all of the U–U pairs at 6.44 Å and half at 7.64 Å", "energy_meV_per_magnetic_atom": 0.1}]}, "ground_state": {"method": "r²SCAN+U", "program": "dft", "energy_above_hull_meV_per_atom": 10}, "notes_on_the_results": {"notes": ["By their coarse meshes of k-points, the list's energies can be several meV off.", "The lowest orders that were compared lie within 1 meV per magnetic atom of each other, so in this method the crystal would order only below about 10 K, if at all, unless other pairs of spins couple more strongly.", "The magnetic order is undecided, since the lowest states are too close to rank with confidence. One of them has opposed spins and no net moment, and the values are for another.", "This is the lowest state found from five collinear starts. The list's distances and energies, per U, are from rougher runs with fewer k-points, on the structure relaxed from parallel spins. With the full k-points, and relaxed only where that promised a gain, the best other state lies within 0.1 meV per U of it. The list leaves out the state without moments, which lies at +871.", "The electrons with a U may settle in several states, and this is the lowest that a search found in this cell. The orbitals with a U have less symmetry than the starting structure, and the atoms were free to follow."]}}